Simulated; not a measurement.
{"material": "Nb₃Au on SiGe(001)", "family": "metallic compounds on silicon and germanium", "design": {"semiconductor": "SiGe", "face": "(001)", "contact": "Nb3Au"}, "name": "Nb₃Au on SiGe(001)", "semiconductor": "SiGe", "semiconductor_face": "(001)", "contact": "Nb3Au", "contact_structure": "relaxed from COD 1510254", "contact_space_group": "Pm-3n", "spin": "none, so any magnetic order is left out", "terminating_element": null, "segregated_element": null, "method": "Periodic cells of alternating semiconductor and contact, each with two interfaces and its own orientation of the contact, which takes the strain. The learned potential PET-MAD chose each cell's endings and arrangement. Our DFT code then relaxed all but the semiconductor's middle in r²SCAN (PAW, 480 eV). A barrier joins r²SCAN's Fermi level to the bulk's HSE06 band edges through the electrostatic potential in that middle, with spin–orbit coupling in the valence edge. It and the interface energy are means of the cell's two interfaces. The interface energy is against the bulk semiconductor and the strained contact, whose strain energy is the learned potential's, at the chemical potentials given, which are in the middle of any range that is left free, and against the pure element for any added atoms. That with no reservoir has each cell at the potentials that favour it least, of those that the two crystals allow. A relaxation has settled once its forces are under 0.12 eV/Å and the next step promises under 0.03 eV, or once they are under 0.35 eV/Å and two steps have gained under 0.03 eV.", "check_against_measurements": {"summary": "This method failed its comparison with measurements on such contacts. Against published barriers of 12 compound contacts on Si and Ge, half of them sputtered nitrides and most with one reading, it was 0.30 eV off (root mean square). The difference between two contacts was 0.36 eV off, which is worse than the 0.26 eV of predicting none, and had the right sign in only 7 of 18 pairs that differ by 0.2 eV or more. Three of the nitrides, including the worst miss, had an amorphous layer at the interface, which the calculation lacks, but it fails without them too. SiGe and interface energies are unchecked. So these values are this method's, and aren't known to be a real contact's.", "properties": {}}, "notes": ["every interface is clean and at 0 K; the search lets the outer 3 to 4 Å of each crystal mix, which for a reactive metal can take up most or all of the contact, as that may be only 11 Å thick", "the search is short and can miss the lowest arrangement, and the barriers have no image lowering or band bending", "the k-mesh is shifted to leave out the zone's centre, so states at a band's very edge aren't sampled; a negative barrier means that the Fermi level lies in the band, and its size is rough", "VASP supplied the band edges' small steps from the k-mesh to the true extrema, and the spin–orbit shift", "SiGe is an ordered crystal, which stands for the alloy with equal parts"], "caution": "Some of these results are doubtful; see the notes after them.", "electron_barrier_eV": 0.49, "hole_barrier_eV": 0.54, "hse06_band_gap_eV": 1.03, "interface_energy_J_per_m2": 0.5, "interface_energy_with_no_reservoir_J_per_m2": 0.52, "values_are": "means over the cells", "cells_without_a_result": 0, "barrier_standard_error_eV": 0.14, "barrier_standard_error_is": "from the 0.14 eV by which such a contact's cells usually scatter", "chemical_potentials_against_the_elements_eV": {"Si": 0.01, "Ge": 0.01, "Nb": -0.08, "Au": -0.27}, "cells": [{"contact_face": "(210)", "contact_strains_percent": [6.3, -4.9], "area_angstrom2": 61.5, "formula": "Au11Ge32Nb35Si37", "electron_barrier_eV": 0.49, "hole_barrier_eV": 0.54, "interface_energy_J_per_m2": 0.5, "depth_of_the_deepest_atom_whose_bonding_differs_from_the_bulks_angstrom": 4.0, "k_mesh": [6, 2, 1], "largest_force_eV_per_angstrom": 0.118, "relaxation_settled": true, "thickest_mixed_layer_angstrom": 2.4, "contact_atoms": 46, "contact_atoms_over_3.6_angstrom_from_the_semiconductors": 22, "structure_from_the_learned_potential": {"lattice_angstrom": [[3.921, 3.921, 0.0], [-7.841, 7.841, 0.0], [4.097, -1.902, 36.412]], "species": ["Nb", "Au", "Nb", "Nb", "Nb", "Nb", "Nb", "Au", "Si", "Nb", "Nb", "Si", "Nb", "Au", "Nb", "Si", "Si", "Nb", "Ge", "Ge", "Ge", "Ge", "Si", "Si", "Si", "Si", "Ge", "Ge", "Ge", "Ge", "Si", "Si", "Si", "Si", "Ge", "Ge", "Ge", "Ge", "Si", "Si", "Si", "Si", "Ge", "Ge", "Ge", "Ge", "Si", "Si", "Si", "Si", "Ge", "Ge", "Ge", "Ge", "Si", "Si", "Si", "Si", "Ge", "Ge", "Ge", "Ge", "Si", "Si", "Si", "Si", "Ge", "Ge", "Ge", "Ge", "Si", "Si", "Si", "Si", "Ge", "Ge", "Ge", "Ge", "Si", "Si", "Nb", "Si", "Si", "Nb", "Nb", "Nb", "Si", "Au", "Nb", "Nb", "Au", "Nb", "Au", "Nb", "Nb", "Nb", "Nb", "Nb", "Au", "Nb", "Nb", "Nb", "Nb", "Au", "Nb", "Nb", "Au", "Nb", "Nb", "Nb", "Nb", "Au", "Nb", "Nb", "Au"], "cartesian_positions_angstrom": [[2.075, 5.543, -15.822], [0.835, 2.716, -15.202], [-2.054, 7.749, -15.194], [-4.022, 5.845, -15.072], [-1.064, 4.936, -15.114], [-4.904, 8.729, -14.998], [3.567, 4.006, -14.381], [-3.259, 3.321, -14.13], [1.022, 4.586, -13.504], [-6.224, 6.473, -13.294], [-0.836, 2.603, -12.836], [-1.186, 8.205, -12.776], [-5.728, 9.741, -12.675], [-3.633, 7.641, -12.559], [-1.335, 5.547, -12.542], [-7.598, 8.047, -11.838], [-3.111, 3.608, -11.546], [1.676, 4.158, -11.132], [-3.87, 5.878, -10.725], [-3.846, 9.702, -10.657], [-0.074, 2.173, -10.339], [-0.082, 5.847, -10.106], [-5.816, 9.857, -9.15], [-5.826, 5.856, -9.21], [-2.128, 5.937, -8.974], [1.954, 5.814, -8.842], [-5.857, 7.831, -7.773], [-1.977, 7.911, -7.646], [-1.984, 3.959, -7.595], [1.996, 3.84, -7.535], [3.995, 3.911, -6.254], [-0.01, 3.915, -6.225], [-3.949, 3.925, -6.235], [-3.944, 7.86, -6.276], [0.0, 1.96, -4.852], [0.0, 5.881, -4.852], [-3.921, 5.881, -4.852], [-3.921, 9.802, -4.852], [-1.96, 9.802, -3.465], [1.96, 1.96, -3.465], [-1.96, 1.96, -3.465], [-1.96, 5.881, -3.465], [-5.881, 7.841, -2.079], [1.96, 3.921, -2.079], [-1.96, 3.921, -2.079], [-1.96, 7.841, -2.079], [-3.921, 3.921, -0.693], [-3.921, 7.841, -0.693], [3.921, 3.921, -0.693], [0.0, 3.921, -0.693], [-3.921, 5.881, 0.693], [-3.921, 9.802, 0.693], [0.0, 1.96, 0.693], [0.0, 5.881, 0.693], [-1.96, 1.96, 2.079], [-1.96, 5.881, 2.079], [-5.881, 5.881, 2.079], [1.96, 1.96, 2.079], [-1.96, 3.921, 3.465], [-1.96, 7.841, 3.465], [-5.881, 7.841, 3.465], [1.96, 3.921, 3.465], [3.921, 3.921, 4.852], [0.0, 3.921, 4.852], [0.0, 7.841, 4.852], [-3.921, 7.841, 4.852], [0.009, 1.948, 6.189], [-0.078, 5.882, 6.211], [-3.894, 5.891, 6.3], [-3.884, 9.804, 6.273], [-1.993, 2.046, 7.49], [-5.907, 9.79, 7.615], [-5.85, 5.885, 7.795], [-1.929, 6.095, 7.806], [1.786, 4.016, 8.825], [-2.062, 3.979, 8.893], [-5.961, 7.95, 9.209], [-0.466, 7.162, 9.674], [-2.785, 8.641, 9.74], [-4.211, 10.728, 9.788], [-4.156, 6.091, 10.061], [-0.1, 3.745, 10.259], [0.485, 1.463, 11.147], [-4.727, 8.786, 11.619], [-6.612, 6.786, 11.793], [2.179, 3.771, 11.762], [-2.587, 5.05, 11.847], [0.075, 5.646, 11.887], [-1.719, 7.772, 11.898], [-1.264, 2.93, 12.469], [-4.188, 6.358, 13.082], [0.504, 1.456, 13.696], [-4.563, 10.43, 14.13], [-3.573, 3.659, 14.168], [-2.522, 8.553, 14.2], [1.302, 4.599, 14.223], [-1.576, 5.611, 14.288], [-5.762, 7.755, 14.824], [-1.041, 3.028, 15.433], [-4.053, 6.17, 15.937], [0.607, 5.318, 16.551], [1.569, 2.407, 16.548], [-0.414, 0.425, 16.559], [-1.314, 7.368, 16.579], [-3.369, 9.283, 16.544], [-2.553, 4.618, 17.215], [-5.651, 7.66, 17.713], [-0.951, 2.971, 18.36], [-4.028, 9.996, 18.908], [-3.051, 7.067, 18.9], [-5.035, 5.11, 18.953], [1.77, 4.094, 18.916], [-0.175, 6.15, 19.001], [0.602, 1.368, 19.489], [-2.49, 4.557, 20.195]]}, "structure_relaxed_in_r2scan": {"lattice_angstrom": [[3.921, 3.921, 0.0], [-7.841, 7.841, 0.0], [4.278, -1.776, 36.417]], "species": ["Nb", "Au", "Nb", "Nb", "Nb", "Nb", "Nb", "Au", "Si", "Nb", "Nb", "Si", "Nb", "Au", "Nb", "Si", "Si", "Nb", "Ge", "Ge", "Ge", "Ge", "Si", "Si", "Si", "Si", "Ge", "Ge", "Ge", "Ge", "Si", "Si", "Si", "Si", "Ge", "Ge", "Ge", "Ge", "Si", "Si", "Si", "Si", "Ge", "Ge", "Ge", "Ge", "Si", "Si", "Si", "Si", "Ge", "Ge", "Ge", "Ge", "Si", "Si", "Si", "Si", "Ge", "Ge", "Ge", "Ge", "Si", "Si", "Si", "Si", "Ge", "Ge", "Ge", "Ge", "Si", "Si", "Si", "Si", "Ge", "Ge", "Ge", "Ge", "Si", "Si", "Nb", "Si", "Si", "Nb", "Nb", "Nb", "Si", "Au", "Nb", "Nb", "Au", "Nb", "Au", "Nb", "Nb", "Nb", "Nb", "Nb", "Au", "Nb", "Nb", "Nb", "Nb", "Au", "Nb", "Nb", "Au", "Nb", "Nb", "Nb", "Nb", "Au", "Nb", "Nb", "Au"], "cartesian_positions_angstrom": [[1.97, 5.489, -15.832], [0.738, 2.688, -15.21], [-2.177, 7.611, -15.161], [-4.183, 5.762, -15.13], [-1.124, 4.919, -15.101], [-5.078, 8.611, -15.024], [3.454, 3.968, -14.373], [-3.319, 3.329, -14.09], [0.967, 4.602, -13.466], [-6.375, 6.396, -13.332], [-0.869, 2.616, -12.82], [-1.273, 8.16, -12.758], [-5.819, 9.712, -12.718], [-3.736, 7.629, -12.56], [-1.4, 5.485, -12.494], [-7.651, 8.025, -11.834], [-3.196, 3.635, -11.535], [1.659, 4.052, -11.107], [-3.846, 5.885, -10.669], [-3.923, 9.694, -10.639], [-0.147, 2.139, -10.363], [-0.067, 5.842, -10.112], [-5.867, 9.831, -9.112], [-5.856, 5.863, -9.21], [-2.111, 5.912, -8.949], [1.919, 5.828, -8.818], [-5.866, 7.812, -7.743], [-1.975, 7.91, -7.646], [-1.97, 3.954, -7.567], [1.985, 3.837, -7.536], [3.979, 3.909, -6.242], [-0.003, 3.914, -6.207], [-3.951, 3.926, -6.23], [-3.937, 7.859, -6.27], [0.0, 1.96, -4.852], [0.0, 5.881, -4.852], [-3.921, 5.881, -4.852], [-3.921, 9.802, -4.852], [-1.96, 9.802, -3.465], [1.96, 1.96, -3.465], [-1.96, 1.96, -3.465], [-1.96, 5.881, -3.465], [-5.881, 7.841, -2.079], [1.96, 3.921, -2.079], [-1.96, 3.921, -2.079], [-1.96, 7.841, -2.079], [-3.921, 3.921, -0.693], [-3.921, 7.841, -0.693], [3.921, 3.921, -0.693], [0.0, 3.921, -0.693], [-3.921, 5.881, 0.693], [-3.921, 9.802, 0.693], [0.0, 1.96, 0.693], [0.0, 5.881, 0.693], [-1.96, 1.96, 2.079], [-1.96, 5.881, 2.079], [-5.881, 5.881, 2.079], [1.96, 1.96, 2.079], [-1.96, 3.921, 3.465], [-1.96, 7.841, 3.465], [-5.881, 7.841, 3.465], [1.96, 3.921, 3.465], [3.921, 3.921, 4.852], [0.0, 3.921, 4.852], [0.0, 7.841, 4.852], [-3.921, 7.841, 4.852], [-0.016, 1.948, 6.189], [-0.041, 5.881, 6.192], [-3.926, 5.889, 6.348], [-3.902, 9.8, 6.248], [-1.991, 2.054, 7.523], [-5.925, 9.782, 7.568], [-5.942, 5.938, 7.8], [-1.868, 6.077, 7.742], [1.87, 3.979, 8.804], [-2.03, 4.013, 8.928], [-5.801, 8.004, 9.235], [-0.508, 7.092, 9.608], [-2.72, 8.608, 9.733], [-4.07, 10.792, 9.777], [-4.033, 5.992, 9.904], [-0.024, 3.768, 10.232], [0.524, 1.521, 11.12], [-4.621, 8.873, 11.672], [-6.5, 6.826, 11.806], [2.252, 3.829, 11.74], [-2.628, 4.97, 11.797], [0.055, 5.649, 11.856], [-1.457, 7.985, 11.901], [-1.168, 2.954, 12.508], [-3.964, 6.494, 13.07], [0.682, 1.518, 13.646], [-4.443, 10.523, 14.155], [-3.486, 3.742, 14.17], [-2.362, 8.656, 14.201], [1.325, 4.586, 14.199], [-1.463, 5.63, 14.328], [-5.659, 7.81, 14.835], [-1.008, 2.979, 15.421], [-3.888, 6.28, 15.975], [0.64, 5.304, 16.529], [1.637, 2.492, 16.502], [-0.285, 0.469, 16.583], [-1.17, 7.476, 16.585], [-3.207, 9.438, 16.57], [-2.405, 4.699, 17.203], [-5.464, 7.858, 17.714], [-0.9, 2.97, 18.354], [-3.888, 10.116, 18.898], [-2.946, 7.081, 18.903], [-5.027, 5.221, 18.93], [1.813, 4.112, 18.906], [-0.124, 6.183, 19.008], [0.64, 1.431, 19.454], [-2.519, 4.531, 20.201]]}}], "notes_on_the_results": {"notes": ["in its cell the two crystals have mixed, so the interface isn't abrupt: the barrier there is that of the mixed layer found, and not of the contact's own crystal and face, and the interface energy includes the heat of that reaction, as far as this thin cell and short search let it go"]}, "run_times": ["structure search with the learned potential PET-MAD, 2 runs (115 atoms): 461 to 580 s each on 16 vCPUs (AMD EPYC).", "r²SCAN relaxation in our DFT code (115 atoms): 185 s on 16 vCPUs (AMD EPYC).", "r²SCAN single point in our DFT code (115 atoms): 363 s on 16 vCPUs (AMD EPYC)."]}